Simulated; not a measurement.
{"formula": "Ca3Pd8Ga", "space_group": "R3m", "property": "optical response and colour of a metal", "method": {"name": "r²SCAN", "program": "dft", "known_error": "In our tests on 21 metals, its reflectance near 633 nm missed the measured one by 4 percentage points in the median, but by 19 to 28 in copper, TiN and AuAl₂, and in an earlier test by 38 in VN."}, "notes": ["The spectrum is that of independent particles, without local fields or spin–orbit coupling. The free electrons' damping isn't calculated, but taken as 0.1 eV. The transitions between bands are smeared by 0.1 eV, and their lifetimes, which would smooth peaks and dips, are left out.", "A reflectance is a flat surface's at normal incidence, and the colour is that of its mirror reflection in daylight. They and ε are means over polarisations. The film is free-standing and has that mean ε, and the sunlight is AM1.5G. The sphere is far smaller than the wavelength, and a value for a range is a mean over photon energy.", "The lowest plasmon is taken as the first energy at which ε₁ rises through zero with an ε₂ under 2, or under 5 if that zero is sharp. The strongest peak of energy loss can lie far higher. Over 8 eV ε₁ often grazes zero, so the plasmon can be many eV wide, and another zero could have counted. Its energy hasn't been tested against measurement."], "caution": "The crystal's structure or ground state is in some doubt; see the notes after the results.", "structure": {"cell": {"a": 5.394, "c": 26.248}, "sites": [["Ca", "3a", 0, 0, 0], ["Ca", "3a", 0, 0, 0.1305], ["Ca", "3a", 0, 0, 0.5189], ["Pd", "3a", 0, 0, 0.3166], ["Pd", "3a", 0, 0, 0.8175], ["Pd", "9b", 0.167, 0.833, 0.4], ["Pd", "9b", 0.1667, 0.8333, 0.9013], ["Ga", "3a", 0, 0, 0.65]], "relaxed_in": "r²SCAN", "starting_structure": "a guess, made by putting other elements into a known structure and scaling its cell"}, "values": {"unscreened_plasma_energy_of_free_electrons_eV": 3.24, "least_unscreened_plasma_energy_over_polarisations_eV": 2.99, "polarisation_of_plasmon_and_onset": "across c", "lowest_plasmon_eV": 9.28, "interband_onset_eV": null, "reflectance_percent": {"450 nm": 54, "550 nm": 56, "633 nm": 59, "650 nm": 60}, "permittivity_at_633_nm": {"ε1": -6.1, "ε2": 17}, "interband_ε2": {"0.5 eV": 53, "0.75 eV": 54, "1 eV": 46, "1.25 eV": 38, "1.5 eV": 30, "2 eV": 17, "3 eV": 10, "5 eV": 5.7}, "plasmonic_quality_−ε1/ε2_at_633_nm": 0.36, "colour_CIELAB": {"L*": 80, "a*": 1, "b*": 2, "C*": 2}, "sunlight_absorbed_by_an_opaque_piece_percent": 38, "daylight_through_a_10_nm_film_percent": 27, "width_of_hyperbolic_range_eV": 0.0, "absorption_of_a_small_sphere_in_water_um2_per_um3": {"400 to 700 nm": 19, "700 to 1350 nm": 4.5}, "mean_interband_ε2_from_800_to_2500_nm": 45}, "ground_state": {"method": "r²SCAN", "program": "dft", "energy_above_hull_meV_per_atom": 99, "magnetic_order": "none"}, "notes_on_the_results": {"notes": ["The free electrons' plasma energy is 3.24 eV (3.4 across c and 3.0 along c). The plasmon is given for light polarised across c, where the crystal conducts best. That polarisation's ε₁ first rises through zero at 0.55 eV, but with an ε₂ of 52 that is too damped to count as a plasmon. The lowest zero that is sharp, or has little loss, is the plasmon at 9.28 eV.", "For light polarised across c, the ε₂ of the transitions between bands is already over 1 at 0.3 eV, the lowest energy that is looked at, so no onset is given. A clear window, in which it stays under 1 just above the plasmon, is looked for only where the plasmon lies under 5 eV.", "At 633 nm, depending on the polarisation, it reflects 60% across c and 57% along c, a contrast of 3 points.", "The absorption of a small sphere of it in water has no strong, clear peak between 0.5 and 5 eV, but rises to 89 μm² per μm³ by 5 eV. The sphere's plasmon needs ε₁ near −3.5 and a small ε₂.", "From 0.81 eV to 1.11 eV, ε₁ is negative for one polarisation and positive for another, and that is the widest of several such stretches. But to count as hyperbolic it has to be larger in size than ε₂ in both, and no such range is 0.05 eV wide. Within that stretch it comes nearest at 0.90 eV, where ε is 2.3 + 47i across c and −3.3 + 60i along c.", "The remaining notes are on the crystal's structure and ground state.", "The crystal's relaxation moved far from the starting structure."]}, "run_times": {"this_property": ["r²SCAN single point with independent-particle optics (12 atoms, 256 k-points, 215 bands, k·p interpolation between the k-points): 4.9 min on 4 vCPUs (Intel Xeon)."]}}